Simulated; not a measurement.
{"formula": "AgAuTe4", "space_group": "P2/c", "property": "the elastic constants, and the bulk, shear and Young's moduli", "method": {"name": "small strains, starting from the crystal as relaxed in LAK", "program": "VASP 6.6.1", "run_in": "LAK", "as_run": ["VASP strained the relaxed crystal, in LAK."], "by_quantity": ["bulk modulus: LAK, Hill's mean"], "in_general": "The cell is strained slightly along each independent direction, its atoms are relaxed, and the elastic constants are read from the stresses, in the ground state's own method and magnetic order. The moduli are Hill's means for a dense polycrystal at 0 K. They say how a perfect crystal gives at first, and nothing of when it yields or breaks. Our DFT code, VASP or ABINIT gives the forces and stresses, and our own scripts fit the constants to them. Outside our DFT code they also relax the atoms, and they correct VASP's stress for its cutoff."}, "notes": ["VASP strained the relaxed crystal, in LAK."], "structure": {"cell": {"a": 9.273, "b": 4.921, "c": 10.402, "beta": 123.65}, "sites": [["Ag", "2e", 0, 0.036, 0.25], ["Au", "2b", 0.5, 0.5, 0], ["Te", "4g", 0.211, 0.4508, 0.2073], ["Te", "4g", 0.3045, 0.1339, 0.0403]], "relaxed_in": "LAK", "starting_structure": "a measured one from the Crystallography Open Database"}, "values": {"bulk_modulus_in_GPa": 27, "shear_modulus_in_GPa": 14, "Young's_modulus_in_GPa": 37}, "notes_on_the_results": {"notes": ["Elastic constants in GPa (atoms relaxed under strains of about 1%, x along a and y in the plane of a and b): C₁₁ = 50.5, C₁₂ = 19.1, C₁₃ = 20.8, C₂₂ = 29.1, C₂₃ = 17.2, C₃₃ = 63.1, C₄₄ = 12.0, C₅₅ = 20.2, C₆₆ = 16.0, C₁₅ = −2.2, C₂₅ = −3.1, C₃₅ = 3.7, C₄₆ = −1.9.", "A polycrystal, by Hill's mean: bulk modulus 26.8 GPa, shear modulus 14.4 GPa, Young's modulus 36.6 GPa, Poisson's ratio 0.27."]}, "run_times": {"this_calculation": ["The learned potential PET-OMat, finite-difference Hessian to precondition DFT's relaxation, 8 runs (12 atoms): 10 to 13 s each on 4 vCPUs (AMD EPYC), summing to 90 s.", "VASP, LAK relaxation in a fixed cell for the elastic constants, 8 runs (12 atoms, 504 k-points): from 60 min (6 steps) to 7.0 h (23 steps) on 32 vCPUs, summing to 19 h.", "Together these used 608 vCPU-hours."]}}